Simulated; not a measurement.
{"formula": "MgZrO3", "space_group": "R3c", "property": "electronic permittivity and Born charges", "method": {"name": "HSE06 perturbation theory, with the ions held, on the structure from r²SCAN", "program": "dft", "known_error": "In our tests of HSE06 on 19 crystals without moments, the electronic permittivity was typically 2% from the measured one, and at worst 35% too low."}, "notes": ["The indices and the reflectance, at normal incidence, hold well below the gap and above the vibrations, and the polarisability is by Clausius and Mossotti's relation. A single permittivity is a mean over directions, and the single index and the reflectance follow from the mean electronic permittivity. The principal indices are listed lowest first, and the birefringence is their spread.", "Tensors have x along a and y in the plane of a and b, and a Born tensor is that of the atom at its site's listed position, with a row for each direction of the field.", "The structure's stability wasn't tested in HSE06.", "The remaining notes are on the crystal's structure and ground state.", "The gap in r²SCAN is typically 20 to 30% too narrow, by our tests."], "caution": "The crystal's structure or ground state is in some doubt; see the notes after the results.", "values": {"electronic_permittivity": 3.82, "refractive_index": 1.95, "principal_refractive_indices": [1.93, 1.966, 1.966], "birefringence": 0.036, "reflectance_below_the_gap": 0.104, "electronic_polarisability_Å3_per_formula_unit": 6.64, "electronic_permittivity_tensor": [[3.87, 0, 0], [0, 3.87, 0], [0, 0, 3.73]], "born_charges_e": [{"site": "Mg", "mean": 2.06, "tensor": [[2.11, 0.21, 0], [-0.21, 2.11, 0], [0, 0, 1.97]]}, {"site": "Zr", "mean": 5.27, "tensor": [[5.37, 0.66, 0], [-0.66, 5.37, 0], [0, 0, 5.07]]}, {"site": "O", "mean": -2.45, "tensor": [[-1.9, 0.15, 0.14], [0.13, -3.09, -1.0], [0.22, -1.01, -2.35]]}]}, "structure": {"cell": {"a": 5.288, "c": 14.237}, "sites": [["Mg", "6a", 0, 0, 0], ["Zr", "6a", 0, 0, 0.2119], ["O", "18b", 0.0326, 0.3642, 0.2724]], "relaxed_in": "r²SCAN", "starting_structure": "a calculated one from the Alexandria database"}, "ground_state": {"method": "r²SCAN", "program": "dft", "energy_above_hull_meV_per_atom": 48, "magnetic_order": "none"}, "notes_on_the_results": {"notes": ["The remaining notes are on the crystal's structure and ground state.", "Learned potentials relaxed some other structures of this formula and put them higher, and DFT didn't calculate them, so one may still be lower."]}, "run_times": {"this_property": ["HSE06 single point (10 atoms, 25 k-points): 6 s on 16 vCPUs (AMD EPYC).", "HSE06 DFPT permittivity and Born charges with their ground state (10 atoms, 25 k-points, 72-point k-mesh for the field's response in a reduced basis, 600-point k-mesh for the sum of the electric susceptibility, 3×3×3 k-mesh for the exact exchange in that response): 8.1 min on 32 vCPUs (AMD EPYC).", "Together these used 4.3 vCPU-hours."]}}